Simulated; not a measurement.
{"formula": "Al(NO3)(SeO4)·7H2O", "space_group": "P-1", "property": "spin–orbit splittings at the band edges", "method": {"name": "r²SCAN with spin–orbit coupling", "program": "dft", "known_error": "In our tests on 11 semiconductors with no atom heavier than tellurium, r²SCAN's split-off energies were typically 5% under the measured ones (in Carrier and Wei, arXiv:cond-mat/0403409), while its gaps are usually too narrow, and its spin splittings have had only one test against measurement (Sakano et al., arXiv:1205.3005)."}, "notes": ["The bands, and so the gap, were made self-consistent with spin–orbit coupling, with no atom moved.", "The crystal has an inversion, which with time reversal keeps every level twofold, so no band's spins are split.", "Coordinates of k are in the reciprocal axes of the conventional cell.", "The remaining notes are on the crystal's structure and ground state.", "In a crystal of molecules, the gap in r²SCAN+rVV10 was typically 35 to 45% narrower than by G₀W₀ in our tests."], "values": {"r²SCAN_gap_without_the_coupling_eV": 4.4, "r²SCAN_gap_with_the_coupling_eV": 4.4, "valence_top_at": "zone-boundary point k = (0, 0.5, −0.5)", "conduction_bottom_at": "Γ", "valence_spin_splitting_meV": 0, "valence_spin_splitting_coefficient_α_eV_Å": 0, "conduction_spin_splitting_meV": 0, "conduction_spin_splitting_coefficient_α_eV_Å": 0}, "structure": {"cell": {"a": 5.978, "b": 7.777, "c": 12.106, "alpha": 91.19, "beta": 101.79, "gamma": 96.27}, "sites": [["N", "2i", 0.2009, 0.2538, 0.4568], ["H", "2i", 0.0966, 0.053, 0.1302], ["H", "2i", 0.1331, 0.9838, 0.8196], ["H", "2i", 0.1374, 0.4925, 0.9191], ["H", "2i", 0.1523, 0.3099, 0.9793], ["H", "2i", 0.1705, 0.5029, 0.3515], ["H", "2i", 0.1957, 0.2338, 0.6484], ["H", "2i", 0.2223, 0.0034, 0.356], ["H", "2i", 0.2785, 0.8327, 0.4247], ["H", "2i", 0.2779, 0.3911, 0.7422], ["H", "2i", 0.3094, 0.6519, 0.576], ["H", "2i", 0.3136, 0.4941, 0.2556], ["H", "2i", 0.3207, 0.8441, 0.6147], ["H", "2i", 0.3381, 0.7637, 0.0703], ["H", "2i", 0.464, 0.8929, 0.1779], ["Al", "2i", 0.0895, 0.7549, 0.2181], ["Se", "2i", 0.4547, 0.7457, 0.848], ["O", "2i", 0.01, 0.0382, 0.8457], ["O", "2i", 0.0662, 0.371, 0.9159], ["O", "2i", 0.1709, 0.2001, 0.3561], ["O", "2i", 0.1785, 0.2802, 0.7239], ["O", "2i", 0.1836, 0.5468, 0.2764], ["O", "2i", 0.2068, 0.4125, 0.4789], ["O", "2i", 0.2248, 0.1491, 0.534], ["O", "2i", 0.2528, 0.8805, 0.3476], ["O", "2i", 0.279, 0.1994, 0.0829], ["O", "2i", 0.287, 0.691, 0.9371], ["O", "2i", 0.2958, 0.7667, 0.5484], ["O", "2i", 0.3498, 0.7913, 0.1518], ["O", "2i", 0.365, 0.9146, 0.7784], ["O", "2i", 0.4429, 0.5808, 0.7586]], "relaxed_in": "r²SCAN+rVV10", "starting_structure": "a calculated one from the Materials Project"}, "ground_state": {"method": "r²SCAN+rVV10", "program": "dft", "energy_above_hull_meV_per_atom": 0, "magnetic_order": "none"}, "notes_on_the_results": {"notes": ["Without the coupling, neither edge is a threefold level that lies clear of the other bands, so no split-off energy is given."]}, "run_times": {"this_property": ["r²SCAN single point, 2 runs (62 atoms): 12 s (84 k-points) and 20 s (24 k-points) on 16 vCPUs.", "r²SCAN single point with band energies, 3 runs (62 atoms, 24 k-points): from 16 s (bands at 15 k-points) to 55 s (bands at 45 k-points) on 16 vCPUs, summing to 98 s.", "r²SCAN+SOC single point with band energies (62 atoms, 24 k-points, with a search for the band edges over many further k-points): 62 s on 16 vCPUs (Intel Xeon).", "Together these used 51 vCPU-minutes."]}}